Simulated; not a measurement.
{"title": "Ligand's swap with surface hydrogen, on Ge(100)-(2×1), with one H on each dimer atom: Ti(NMe₂)₄ swaps NMe₂ for the hydrogen of Ge–H", "sort": "ligand's swap with surface hydrogen", "process": "Steps of this sort occur in area-selective deposition. These molecules and this surface are one of many combinations that were calculated for comparison, and need not be a working process.", "equation": "Ge–H* + Ti(NMe₂)₄ → Ge–NMe₂* + TiH(NMe₂)₃", "notation": "A star marks what is bound to the surface. NMe₂ is dimethylamido.", "surface": "Ge(100)-(2×1), with one H on each dimer atom", "molecules": ["Ti(NMe₂)₄, tetrakis(dimethylamido)titanium (TDMAT)"], "series": [{"series": "on several surfaces: Ti(NMe₂)₄ swaps NMe₂ for the hydrogen of X–H", "what_changes": "the surface", "here": "Ge(100)-(2×1), with one H on each dimer atom"}, {"series": "on Ge(100)-(2×1), with one H on each dimer atom: M(NMe₂)₄ swaps NMe₂ for the hydrogen of Ge–H", "what_changes": "the central atom M", "here": "Ti"}, {"series": "on Ge(100)-(2×1), with one H on each dimer atom: TiL₄ swaps L for the hydrogen of Ge–H", "what_changes": "the ligand L", "here": "NMe₂"}], "method": {"slab": "The slab was cut from the bulk crystal, with 7 atomic layers and an H-capped back. The lowest 2 layers and their H are held. The cell has r²SCAN+rVV10's own lattice constants. For this record DFT relaxed all but the 32 held atoms of the slab's 80 (Ge₅₆H₂₄), in a periodic cell of 11.31 by 11.31 Å at 90° (1.28 nm²) that is 30 Å high.", "dft": "Plane-wave PAW DFT in our DFT code, with a cutoff of 510 eV (around which the plane waves fade out), a 2×2 mesh of k-points shifted from Γ by 0.5 and 0.5 of a step, Gaussian smearing of 0.01 eV and a dipole correction. Each gas is one molecule in a box, at the same cutoff. Structures were converged on r²SCAN+rVV10's own forces, to 0.03 eV/Å unless a doubt says otherwise, by our optimiser, in which a learned potential only chooses the next point. Each energy is then a single point with a search for lower electronic states, magnetic ones included. The values in HSE06-D3(BJ), rev-vdW-DF2, RPBE and ωB97M-V are such single points on r²SCAN+rVV10's structures, and not those methods' own minima or saddles. RPBE has no dispersion term, so can put a state that dispersion binds, as it does a large adsorbed molecule, far too high.", "search": "Paths were searched with the potential PET-MAD (PET-MAD-S 1.6, learned from r²SCAN without spin), with D3(BJ) added. From 2 choices of reacting atoms it relaxed 231 poses with the bonds half made, tried to climb from 16 of them to saddles, and drove the bonds from 52 other starts, and found 7 paths, repeats included. A second learned potential made 124 further searches for saddles and relaxed 200 poses of the adsorbed gas. 6 of the lowest paths were then tried in DFT. The record gives one that runs downhill from the gas if there is one, and otherwise the lowest, preferring those without side reactions. Each saddle has a negative curvature in DFT, and was followed down on both sides. A lower path, or another reaction altogether, may exist. Any barrier between the gas and the path's start wasn't searched for in DFT.", "zero_point_terms": "They are harmonic, from the vibrations of 19 atoms at and around the reacting bonds, with all the others held. Each is for r²SCAN+rVV10's own states, and needn't suit a method whose value is between others. None is given for a value whose free molecule isn't wholly among those atoms.", "warnings": "The optimiser's points go through the program's interface for dynamics, which can warn of a trajectory's energy whenever the search jumps to an unrelated structure. A real change of electronic state at a given structure shows against its single point, and is then listed as a doubt."}, "known_errors": ["This sort of step hasn't been checked against measurements. Where 17 of our saddles' energies from the gas were set against experiments, mostly for small molecules on silicon and metals, r²SCAN+rVV10 was off by 0.38 eV on average (70% of their mean size), and too low in 16. On the same structures the error was 0.30 eV (55%) in rev-vdW-DF2, 0.28 eV (51%) in RPBE.", "In 97 random steps of this kind, searched with one potential, a second search with twice the tries found a path more than 0.1 eV lower, or one with no barrier, in 16, where barriers averaged 0.9 eV. Three slower ones hadn't ended, and neither search can find a mechanism that wasn't among its routes.", "On our structures, mostly of non-metals, VASP's single points repeated 133 of r²SCAN+rVV10's barriers to 0.008 eV on average (1% of their mean size), and 159 reaction energies to 0.012 eV (1%). A finer k-mesh moved such values by under 0.01 eV on average (under 1%), and by 0.17 eV at most.", "Energies are electronic ones, extrapolated to no smearing, with no zero-point, thermal or entropy terms and no spin–orbit coupling. They hold for this slab and coverage, and the slab's size wasn't varied for this case."], "doubts": ["Some of these results are doubtful; see the notes after them."], "reacting_bonds": {"site_and_mechanism": "at a GeH bonded to three Ge", "bonds_to_form": ["Ge50–N92", "Ti81–H74"], "bonds_to_break": ["Ge50–H74"], "bonds_free_to_break_or_stay": ["Ti81–N92"]}, "outcome": "Two saddles were found on the path. The path's largest rise is from the adsorbed complex to the products apart.", "values": [{"quantity": "barrier", "definition": "The energy of saddle 2 less that of the adsorbed complex. It's the path's largest rise from a minimum to a later saddle. The path itself starts 0.06 eV above the latter, and no barrier between those two was calculated. In HSE06-D3(BJ) and ωB97M-V, another of the path's saddles or minima gives a larger value, which is the one given.", "eV": {"r²SCAN+rVV10": 0.95, "HSE06-D3(BJ)": 1.01, "rev-vdW-DF2": 0.98, "RPBE": 1.74, "ωB97M-V": 1.13}, "agreement": "The slab's 4 methods with dispersion span 0.18 eV, or 19% of r²SCAN+rVV10's value.", "zero_point_term_to_add_eV": {"r²SCAN+rVV10": 0.0}}, {"quantity": "saddle's energy from the gas", "definition": "The energy of saddle 2 less that of the reactants apart. It's negative where the saddle lies below the gas's level. In HSE06-D3(BJ) and ωB97M-V, another of the path's saddles or minima gives a larger value, which is the one given.", "eV": {"r²SCAN+rVV10": 0.3, "HSE06-D3(BJ)": 0.18, "rev-vdW-DF2": 0.41, "RPBE": 2.36, "ωB97M-V": 0.37}, "agreement": "The slab's 4 methods with dispersion agree on the sign, and span 0.23 eV, or 77% of r²SCAN+rVV10's value. RPBE, without dispersion, has the same sign as r²SCAN+rVV10."}, {"quantity": "reverse barrier", "definition": "The energy of saddle 1 less that of intermediate 1. It's the largest such rise on the way back from the path's end. In RPBE and ωB97M-V, another of the path's saddles or minima gives a larger value, which is the one given.", "eV": {"r²SCAN+rVV10": 0.19, "HSE06-D3(BJ)": 0.2, "rev-vdW-DF2": 0.15, "RPBE": 0.21, "ωB97M-V": 0.43}, "agreement": "The slab's 4 methods with dispersion span 0.28 eV, or 147% of r²SCAN+rVV10's value.", "zero_point_term_to_add_eV": {"r²SCAN+rVV10": -0.03}}, {"quantity": "largest rise", "definition": "Each method's own largest rise from one state to a later one, between the reactants and the products, among the states that it calculated. In r²SCAN+rVV10 it's from the adsorbed complex to the products apart.", "eV": {"r²SCAN+rVV10": 1.5, "HSE06-D3(BJ)": 1.62, "rev-vdW-DF2": 1.42, "RPBE": 2.36, "ωB97M-V": 1.5}, "agreement": "The slab's 4 methods with dispersion span 0.20 eV, or 13% of r²SCAN+rVV10's value."}, {"quantity": "adsorption energy", "definition": "The energy of the adsorbed complex less that of the reactants apart. It's negative where the gas binds, before it reacts. Only places near the reacting sites were searched.", "eV": {"r²SCAN+rVV10": -0.65, "HSE06-D3(BJ)": -0.82, "rev-vdW-DF2": -0.58, "RPBE": 0.61, "ωB97M-V": -0.77}, "agreement": "The slab's 4 methods with dispersion agree on the sign, and span 0.24 eV, or 37% of r²SCAN+rVV10's value. RPBE, without dispersion, has the opposite sign to r²SCAN+rVV10."}, {"quantity": "reaction energy", "definition": "The energy of the products apart less that of the reactants apart. It's negative where the step releases energy. The surface after was relaxed from this path's end, and may not be in its lowest form.", "eV": {"r²SCAN+rVV10": 0.85, "HSE06-D3(BJ)": 0.79, "rev-vdW-DF2": 0.84, "RPBE": 1.1, "ωB97M-V": 0.73}, "agreement": "The slab's 4 methods with dispersion agree on the sign, and span 0.12 eV, or 14% of r²SCAN+rVV10's value. RPBE, without dispersion, has the same sign as r²SCAN+rVV10."}, {"quantity": "reaction energy before anything leaves", "definition": "The energy of the path's end less that of the reactants apart.", "eV": {"r²SCAN+rVV10": 0.14, "HSE06-D3(BJ)": -0.01, "rev-vdW-DF2": 0.26, "RPBE": 2.15, "ωB97M-V": -0.07}, "agreement": "The slab's 4 methods with dispersion disagree on the sign, and span 0.33 eV, or 236% of r²SCAN+rVV10's value. RPBE, without dispersion, has the same sign as r²SCAN+rVV10."}, {"quantity": "desorption energy of what leaves", "definition": "The energy of the products apart less that of the path's end. It includes the surface's relaxation afterwards, and no barrier to it was searched for.", "eV": {"r²SCAN+rVV10": 0.71, "HSE06-D3(BJ)": 0.8, "rev-vdW-DF2": 0.58, "RPBE": -1.05, "ωB97M-V": 0.8}, "agreement": "The slab's 4 methods with dispersion agree on the sign, and span 0.22 eV, or 31% of r²SCAN+rVV10's value. RPBE, without dispersion, has the opposite sign to r²SCAN+rVV10."}], "rate_constants": {"about": "log₁₀ of rates in s⁻¹ over one saddle at one site, by harmonic transition-state theory. Each takes its method's energies, and r²SCAN+rVV10's quantum vibrations of the atoms that the zero-point terms cover, with those under 50 cm⁻¹ raised to that. The spread is that of the methods with dispersion. It isn't the whole error, since tunnelling, other paths, anharmonic motion and the other atoms' entropy are left out. None is given where a barrier is too low for the theory, or from a molecule that the method binds by under 3kT. They haven't been checked against measurements, and aren't rates of growth or etching.", "tables": [{"of": "Backwards from intermediate 1 over saddle 1. The molecule can desorb instead, so this doesn't rank gases by how readily they react. In RPBE and ωB97M-V another saddle or minimum gives a larger rise, so there the step is probably slower.", "rates": [{"celsius": 100, "log10_per_second": {"r²SCAN+rVV10": 10.8, "HSE06-D3(BJ)": 10.6, "rev-vdW-DF2": 11.4, "RPBE": null, "ωB97M-V": 10.7}, "spread_in_decades": 0.8}, {"celsius": 200, "log10_per_second": {"r²SCAN+rVV10": 11.4, "HSE06-D3(BJ)": 11.2, "rev-vdW-DF2": 11.8, "RPBE": null, "ωB97M-V": 11.2}, "spread_in_decades": 0.6}, {"celsius": 300, "log10_per_second": {"r²SCAN+rVV10": 11.7, "HSE06-D3(BJ)": 11.6, "rev-vdW-DF2": 12.1, "RPBE": null, "ωB97M-V": 11.6}, "spread_in_decades": 0.5}, {"celsius": 400, "log10_per_second": {"r²SCAN+rVV10": 12.0, "HSE06-D3(BJ)": 11.8, "rev-vdW-DF2": null, "RPBE": null, "ωB97M-V": 11.9}}]}]}, "notes": ["A separate search over sites and conformers found no product of this equation alone that lies more than 0.05 eV below this path's."], "states": {"about": "All of these are r²SCAN+rVV10's, unless a key names another method. An atom's number is its place in the cell, and a bonded neighbour is any atom within about 1.3 times the sum of the covalent radii, which at a saddle can be a mere contact. Energies count from the surface before the step, with any arriving gas far away. An imaginary wavenumber is from DFT's curvature along a direction that the optimiser's model gave, so its size is a lower limit. Stiff vibrations are the harmonic ones above 1300 cm⁻¹, of the atoms around the reacting bonds alone. Bader's charges are left out where their basins were doubtful, and on a slab with covalent bonds between like atoms, where their signs can mislead. Löwdin's are on another scale, and are too positive by the electrons that their orbitals miss, as their mean shows. A slab's gap and edges are those of the whole thin slab at its k-points, surface states and underside included, so they aren't the material's own. Those points omit Γ, so they can overstate even the slab's gap, and serve only to compare states. Where a molecule has no bound empty level, its LUMO is a state of its box. The dipole is the whole cell's, and is positive where its positive end is on top.", "in_order": [{"state": "the surface before the step", "is": "a minimum", "lengths_Å": {"Ge50–H74": 1.54}, "stiff_vibrations_per_cm": [2048, 2056], "bonded_neighbours_Å": {"Ge50": "H74 1.54, Ge42 2.45, Ge47 2.45, Ge53 2.50", "H74": "Ge50 1.54"}, "loewdin_charges_e": {"Ge50": 0.1, "H74": -0.02, "mean of all atoms": 0.03}, "gap_eV": {"r²SCAN+rVV10": 1.39, "HSE06-D3(BJ)": 1.79}, "band_edges_from_the_vacuum_eV": {"r²SCAN+rVV10": {"highest_filled": -4.93, "lowest_empty": -3.54}, "HSE06-D3(BJ)": {"highest_filled": -5.11, "lowest_empty": -3.32}}, "dipole_e_Å": -0.01}, {"state": "the arriving gas", "is": "a molecule of TiC₈H₂₄N₄", "lengths_Å": {"Ti81–N92": 1.91}, "bonded_neighbours_Å": {"Ti81": "N92 1.91, N110 1.91, N101 1.91, N83 1.91", "N92": "C91 1.44, C93 1.45, Ti81 1.91"}, "loewdin_charges_e": {"Ti81": 1.26, "N92": -0.43, "mean of all atoms": 0.04}, "homo_lumo_gap_eV": {"r²SCAN+rVV10": 3.47, "HSE06-D3(BJ)": 4.55}}, {"state": "the adsorbed complex", "is": "a minimum off the path, the lowest that was found with the gas whole, which may lie at another site", "energy_eV": -0.65, "lengths_Å": {"Ti81–N92": 1.92, "Ti81–H74": 3.12, "N83–H74": 2.48}, "bonded_neighbours_Å": {"H74": "Ge50 1.54", "Ti81": "N83 1.91, N110 1.91, N101 1.91, N92 1.92", "N83": "C82 1.44, C84 1.45, Ti81 1.91", "N92": "C91 1.44, C93 1.45, Ti81 1.92"}, "loewdin_charges_e": {"H74": -0.03, "Ti81": 1.25, "N83": -0.41, "N92": -0.45, "mean of all atoms": 0.03}, "gap_eV": {"r²SCAN+rVV10": 1.38, "HSE06-D3(BJ)": 1.78}, "dipole_e_Å": 0.14}, {"state": "the path's start", "is": "a minimum", "energy_eV": -0.59, "lengths_Å": {"Ge50–N92": 3.87, "Ti81–H74": 3.08, "Ge50–H74": 1.54, "Ti81–N92": 1.92}}, {"state": "saddle 1", "is": "a saddle", "energy_eV": 0.26, "lengths_Å": {"Ge50–N92": 2.47, "Ti81–H74": 2.09, "Ge50–H74": 1.58, "Ti81–N92": 2.05}, "angles_deg": {"H74–Ge50–N92": 70, "Ti81–N92–Ge50": 91, "Ge50–H74–Ti81": 124, "N92–Ti81–H74": 72}, "imaginary_wavenumber_per_cm": 50, "bonded_neighbours_Å": {"Ge50": "H74 1.58, Ge53 2.50, Ge42 2.54, Ge47 2.55", "H74": "Ge50 1.58, Ti81 2.09", "Ti81": "N83 1.90, N110 1.92, N101 1.93, N92 2.05, H74 2.09", "N92": "C93 1.45, C91 1.46, Ti81 2.05"}, "loewdin_charges_e": {"Ge50": 0.21, "H74": -0.12, "Ti81": 1.24, "N92": -0.42, "mean of all atoms": 0.03}, "gap_eV": {"r²SCAN+rVV10": 1.25, "HSE06-D3(BJ)": 1.66}, "dipole_e_Å": 0.49}, {"state": "intermediate 1", "is": "a minimum", "energy_eV": 0.08, "lengths_Å": {"Ge50–N92": 2.02, "Ti81–H74": 2.02, "Ge50–H74": 1.75, "Ti81–N92": 2.16}, "bonded_neighbours_Å": {"Ge50": "H74 1.75, N92 2.02, Ge47 2.50, Ge53 2.51, Ge42 2.67", "H74": "Ge50 1.75, Ti81 2.02", "Ti81": "N110 1.89, N83 1.91, N101 1.94, N92 2.16, H74 2.02", "N92": "C91 1.46, C93 1.47, Ge50 2.02, Ti81 2.16"}, "loewdin_charges_e": {"Ge50": 0.3, "H74": -0.23, "Ti81": 1.23, "N92": -0.38, "mean of all atoms": 0.03}, "gap_eV": {"r²SCAN+rVV10": 1.29, "HSE06-D3(BJ)": 1.67}, "dipole_e_Å": 0.56}, {"state": "saddle 2", "is": "a saddle", "energy_eV": 0.3, "lengths_Å": {"Ge50–N92": 1.95, "Ti81–H74": 1.83, "Ge50–H74": 2.27, "Ti81–N92": 2.36}, "angles_deg": {"H74–Ge50–N92": 69, "Ti81–N92–Ge50": 104, "Ge50–H74–Ti81": 112, "N92–Ti81–H74": 69}, "imaginary_wavenumber_per_cm": 40, "bonded_neighbours_Å": {"Ge50": "N92 1.95, Ge47 2.47, Ge53 2.49, Ge42 2.54", "H74": "Ti81 1.83", "Ti81": "H74 1.83, N110 1.90, N83 1.93, N101 1.94, N92 2.36", "N92": "C91 1.47, C93 1.48, Ge50 1.95, Ti81 2.36"}, "loewdin_charges_e": {"Ge50": 0.35, "H74": -0.31, "Ti81": 1.23, "N92": -0.39, "mean of all atoms": 0.03}, "gap_eV": {"r²SCAN+rVV10": 1.23, "HSE06-D3(BJ)": 1.79}, "dipole_e_Å": 0.32}, {"state": "the path's end", "is": "a minimum", "energy_eV": 0.14, "lengths_Å": {"Ge50–N92": 1.91, "Ti81–H74": 1.77, "Ge50–H74": 2.73, "Ti81–N92": 2.63}, "bonded_neighbours_Å": {"Ge50": "N92 1.91, Ge47 2.45, Ge42 2.49, Ge53 2.49", "H74": "Ti81 1.77", "Ti81": "H74 1.77, N101 1.91, N110 1.92, N83 1.94", "N92": "C91 1.47, C93 1.47, Ge50 1.91"}, "loewdin_charges_e": {"Ge50": 0.37, "H74": -0.32, "Ti81": 1.18, "N92": -0.39, "mean of all atoms": 0.03}, "gap_eV": {"r²SCAN+rVV10": 1.42, "HSE06-D3(BJ)": 1.82}, "dipole_e_Å": 0.35}, {"state": "the surface after the step", "is": "a minimum", "lengths_Å": {"Ge50–N92": 1.86}, "bonded_neighbours_Å": {"Ge50": "N92 1.86, Ge47 2.45, Ge42 2.48, Ge53 2.50", "N92": "C91 1.45, C93 1.45, Ge50 1.86"}, "loewdin_charges_e": {"Ge50": 0.39, "N92": -0.39, "mean of all atoms": 0.03}, "gap_eV": {"r²SCAN+rVV10": 1.36, "HSE06-D3(BJ)": 1.77}, "band_edges_from_the_vacuum_eV": {"r²SCAN+rVV10": {"highest_filled": -4.73, "lowest_empty": -3.37}, "HSE06-D3(BJ)": {"highest_filled": -4.94, "lowest_empty": -3.17}}, "dipole_e_Å": 0.1}, {"state": "the leaving gas", "is": "a molecule of TiC₆H₁₉N₃", "lengths_Å": {"Ti81–H74": 1.75}, "stiff_vibrations_per_cm": [1619], "bonded_neighbours_Å": {"H74": "Ti81 1.75", "Ti81": "H74 1.75, N101 1.89, N83 1.89, N110 1.89"}, "loewdin_charges_e": {"H74": -0.37, "Ti81": 1.16, "mean of all atoms": 0.03}, "homo_lumo_gap_eV": {"r²SCAN+rVV10": 3.85, "HSE06-D3(BJ)": 4.96}}]}, "structures": {"about": "Positions in Å of the reacting groups and the atoms that hold them, with the vacuum along +z. The slab is periodic in its plane, so two bonded atoms may be printed a cell apart. The minima and saddles are r²SCAN+rVV10's.", "the path's start": "Ge42 7.16 7.00 14.02; Ge47 9.99 9.81 14.00; Ge50 9.03 7.96 15.27; Ge53 10.78 6.19 15.26; H74 8.70 8.36 16.72; Ti81 9.14 9.27 19.63; C82 10.85 7.19 20.50; N83 10.81 8.37 19.66; C84 12.05 8.62 18.97; H85 11.09 6.29 19.91; H86 11.61 7.28 21.29; H87 9.88 7.02 20.98; H88 12.89 8.74 19.67; H89 11.97 9.53 18.37; H90 12.31 7.79 18.30; C91 6.42 8.48 18.82; N92 7.80 8.07 18.94; C93 7.98 6.67 18.62; H94 5.75 7.87 19.45; H95 6.30 9.53 19.10; H96 6.07 8.37 17.78; H97 9.03 6.38 18.69; H98 7.64 6.45 17.60; H99 7.39 6.02 19.30; C100 9.35 9.61 22.65; N101 8.71 9.91 21.40; C102 7.58 10.80 21.56; H103 10.22 8.98 22.51; H104 8.67 9.10 23.35; H105 9.69 10.53 23.16; H106 7.16 11.09 20.60; H107 6.77 10.33 22.15; H108 7.87 11.72 22.08; C109 8.35 11.21 17.41; N110 9.19 10.83 18.52; C111 9.92 11.96 19.05; H112 7.76 10.36 17.06; H113 7.65 12.02 17.69; H114 8.94 11.58 16.56; H115 10.56 11.66 19.89; H116 10.57 12.41 18.28; H117 9.24 12.75 19.41", "saddle 1": "Ge42 7.14 7.03 14.17; Ge47 9.93 9.71 13.97; Ge50 9.10 7.89 15.54; Ge53 10.86 6.14 15.30; H74 9.51 8.93 16.66; Ti81 9.22 8.64 18.70; C82 11.50 6.86 19.32; N83 11.05 8.20 19.00; C84 12.11 9.17 19.19; H85 12.32 6.55 18.65; H86 11.88 6.81 20.35; H87 10.70 6.14 19.22; H88 12.43 9.21 20.24; H89 11.79 10.16 18.88; H90 12.99 8.90 18.59; C91 6.79 7.81 17.78; N92 8.13 7.22 17.71; C93 8.16 5.87 18.24; H94 6.29 7.56 18.72; H95 6.85 8.91 17.71; H96 6.15 7.49 16.95; H97 9.11 5.39 17.99; H98 7.37 5.25 17.82; H99 8.04 5.85 19.33; C100 8.88 7.68 21.54; N101 8.41 8.49 20.45; C102 7.28 9.30 20.86; H103 9.72 7.05 21.24; H104 8.09 7.01 21.92; H105 9.21 8.29 22.39; H106 6.94 9.93 20.04; H107 6.44 8.67 21.17; H108 7.54 9.94 21.71; C109 8.41 11.26 17.31; N110 9.02 10.52 18.39; C111 9.49 11.41 19.43; H112 8.01 10.60 16.54; H113 7.58 11.89 17.67; H114 9.13 11.93 16.83; H115 9.90 10.85 20.27; H116 10.27 12.09 19.05; H117 8.67 12.04 19.82", "saddle 2": "Ge42 7.21 7.05 14.05; Ge47 10.01 9.83 14.06; Ge50 9.16 7.95 15.41; Ge53 10.85 6.12 15.27; H74 10.77 8.40 16.95; Ti81 10.09 9.27 18.41; C82 12.81 8.37 19.13; N83 11.93 9.49 18.95; C84 12.59 10.73 19.30; H85 13.79 8.54 18.66; H86 13.00 8.17 20.20; H87 12.40 7.46 18.69; H88 12.92 10.73 20.35; H89 11.93 11.58 19.16; H90 13.48 10.89 18.68; C91 7.05 8.77 17.13; N92 8.39 8.18 17.19; C93 8.33 6.84 17.80; H94 6.69 8.96 18.15; H95 7.06 9.71 16.59; H96 6.32 8.10 16.64; H97 9.34 6.47 17.98; H98 7.80 6.13 17.15; H99 7.80 6.89 18.75; C100 9.97 7.44 20.81; N101 9.35 8.48 20.02; C102 8.09 8.87 20.59; H103 10.92 7.12 20.37; H104 9.32 6.55 20.87; H105 10.17 7.77 21.84; H106 7.63 9.69 20.02; H107 7.36 8.03 20.61; H108 8.20 9.21 21.63; C109 8.86 11.69 17.15; N110 9.33 11.00 18.32; C111 9.27 11.83 19.51; H112 8.86 11.03 16.28; H113 7.84 12.06 17.28; H114 9.50 12.55 16.90; H115 9.64 11.29 20.38; H116 9.87 12.74 19.39; H117 8.23 12.15 19.71", "the path's end": "Ge42 7.17 7.02 14.05; Ge47 10.00 9.82 14.01; Ge50 9.10 7.95 15.31; Ge53 10.83 6.15 15.27; H74 11.24 8.55 16.90; Ti81 10.69 9.31 18.40; C82 13.48 9.10 19.47; N83 12.44 9.95 18.92; C84 12.94 11.30 18.80; H85 14.40 9.17 18.88; H86 13.73 9.40 20.50; H87 13.18 8.06 19.49; H88 13.37 11.65 19.75; H89 12.16 11.99 18.50; H90 13.75 11.37 18.04; C91 7.42 9.32 17.04; N92 8.59 8.43 17.09; C93 8.19 7.21 17.82; H94 7.22 9.72 18.03; H95 7.61 10.15 16.36; H96 6.52 8.79 16.69; H97 9.01 6.50 17.85; H98 7.32 6.74 17.37; H99 7.94 7.47 18.85; C100 11.03 6.72 19.61; N101 10.36 7.99 19.74; C102 9.61 8.08 20.98; H103 11.60 6.68 18.67; H104 10.31 5.88 19.58; H105 11.72 6.53 20.44; H106 9.05 9.01 21.03; H107 8.89 7.25 21.06; H108 10.27 8.02 21.86; C109 9.16 11.90 17.75; N110 9.72 10.94 18.66; C111 9.81 11.49 20.01; H112 9.16 11.53 16.73; H113 8.12 12.17 18.01; H114 9.74 12.84 17.76; H115 10.37 10.82 20.66; H116 10.32 12.46 20.01; H117 8.81 11.64 20.45"}, "notes_on_the_results": {"doubts": ["Another proposed path, which might be lower, came to nothing in DFT. The path has a hump, at which no saddle was found."]}, "run_times": ["search for the step's paths with the learned potential PET-MAD and D3(BJ) (117 atoms): 14,800 s on 16 vCPUs (AMD EPYC).", "first guesses at the step's saddles with the learned potential PET-MAD and D3(BJ) (117 atoms): 475 s on 16 vCPUs (AMD EPYC).", "searches for saddles and their ends with a learned potential, and not DFT, 3 runs (117 atoms): 8 to 417 s each on one shared H100.", "turning groups about their bonds, with no energies: 3 s on 4 vCPUs (AMD EPYC).", "relaxations with a learned potential, and not DFT, 2 runs (88 to 117 atoms): 24 to 26 s each on one shared H100.", "checks of the proposed structures with the learned potential PET-MAD and D3(BJ), 2 runs (117 atoms): 175 to 641 s each on 8 vCPUs (AMD EPYC, Intel Xeon).", "r²SCAN+rVV10 relaxation in our DFT code, with the learned potential PET-MAD choosing the steps, 10 runs (80 to 117 atoms): 62 to 326 s each on 16 vCPUs (AMD EPYC, Intel Xeon).", "r²SCAN+rVV10 single point in our DFT code, with a search for lower electronic states, 15 runs (80 to 117 atoms): 159 to 1,193 s each on 16 vCPUs (AMD EPYC, AMD EPYC 9755, Intel Xeon, Intel Xeon 6975P-C, Intel Xeon Platinum 8259CL).", "r²SCAN+rVV10 relaxation of a molecule in our DFT code, with the learned potential PET-MAD choosing the steps, 2 runs (29 to 37 atoms): 38 to 230 s each on 16 vCPUs (AMD EPYC, Intel Xeon).", "r²SCAN+rVV10 single point of a molecule in our DFT code, with a search for lower electronic states, 2 runs (29 to 37 atoms): 40 to 72 s each on 16 vCPUs (AMD EPYC, Intel Xeon).", "r²SCAN+rVV10 search for saddles and their ends in our DFT code, with the learned potential PET-MAD choosing the steps (117 atoms): 14,995 s on 16 vCPUs (Intel Xeon).", "search for the lowest product with the learned potential PET-MAD and D3(BJ) (117 atoms): 543 s on 16 vCPUs (AMD EPYC).", "rev-vdW-DF2 single point of a molecule in our DFT code, with a search for lower electronic states, 2 runs (29 to 37 atoms): 34 to 39 s each on 16 vCPUs (AMD EPYC, Intel Xeon).", "RPBE single point of a molecule in our DFT code, with a search for lower electronic states, 2 runs (29 to 37 atoms): 15 to 24 s each on 16 vCPUs (AMD EPYC, Intel Xeon).", "HSE06-D3(BJ) single point of a molecule in our DFT code, with a search for lower electronic states (37 atoms): 10 s on one H200.", "ωB97M-V single point of a molecule in our DFT code, with a search for lower electronic states (37 atoms): 20 s on one H200.", "HSE06-D3(BJ) single point of a molecule in our DFT code, with a search for lower electronic states (29 atoms): 62 s on 16 vCPUs (Intel Xeon 6975P-C).", "ωB97M-V single point of a molecule in our DFT code, with a search for lower electronic states (29 atoms): 174 s on 16 vCPUs (Intel Xeon).", "rev-vdW-DF2 single point in our DFT code, with a search for lower electronic states, 2 runs (80 to 117 atoms): 116 to 193 s each on 16 vCPUs (AMD EPYC, Intel Xeon).", "RPBE single point in our DFT code, with a search for lower electronic states, 2 runs (80 to 117 atoms): 105 to 241 s each on 16 vCPUs (AMD EPYC, Intel Xeon).", "HSE06-D3(BJ) single point in our DFT code, with a search for lower electronic states (80 atoms): 20 s on one H200.", "ωB97M-V single point in our DFT code, with a search for lower electronic states, 2 runs (80 to 117 atoms): 57 to 76 s each on one H100.", "rev-vdW-DF2 single points on 5 structures in our DFT code, with a search for lower electronic states (117 atoms): 1,321 s on 16 vCPUs (Intel Xeon Platinum 8488C).", "RPBE single points on 5 structures in our DFT code, with a search for lower electronic states (117 atoms): 1,595 s on 16 vCPUs (Intel Xeon).", "HSE06-D3(BJ) single points on 5 structures in our DFT code, with a search for lower electronic states (117 atoms): 7,915 s on 16 vCPUs (Intel Xeon).", "a run of our DFT code that needed more memory (117 atoms): 7,267 s on 16 vCPUs (Intel Xeon).", "ωB97M-V single points on 5 structures in our DFT code, with a search for lower electronic states (117 atoms): 368 s on one H100.", "r²SCAN+rVV10 force constants by finite differences in our DFT code, 9 runs (29 to 117 atoms): 165 to 6,682 s each on 16 vCPUs (AMD EPYC, Intel Xeon, Intel Xeon Platinum 8259CL).", "HSE06-D3(BJ) single point in our DFT code, with a search for lower electronic states (117 atoms): 28 s on one H100."]}